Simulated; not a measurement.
{"formula": "BiBr3", "space_group": "C2/m", "property": "large polarons", "method": {"name": "r²SCAN+rVV10, by Fröhlich's model and Feynman's solution of it, from the band masses, the Born charges and the vibrations at Γ, with the response to a field in r²SCAN", "program": "dft", "known_error": "In our tests on six simple semiconductors and halides, the electrons' coupling lay within 20% of the value that follows from measurements in five (listed by Devreese, arXiv:cond-mat/0004497) and was half of it in CuCl (whose measured phonon we took from memory), and holes, edges of d or f bands and compounds of Pb, Bi or Po weren't tested."}, "notes": ["Spin–orbit coupling is left out. Where an edge is made of the levels of Bi or Br, other than s levels, it can change that carrier's mass severalfold, and the other values change with the mass.", "Masses are in electron masses, at the polar phonons' energy from each band edge, and α is the Fröhlich coupling. The model leaves out short-range forces, which can trap a carrier whatever its α.", "Here k is in the reciprocal vectors of the cell that is given.", "The remaining notes are on the crystal's structure and ground state.", "Without spin–orbit coupling, the gap in r²SCAN+rVV10 of a compound of Pb, Bi or Po can be far wider than the real one, as it is in PbTe and Bi₂Te₃.", "With spin–orbit coupling a gap in r²SCAN+rVV10 is usually too narrow, so it needn't be nearer the real one than the gap without."], "caution": "Some of these results are doubtful; see the notes after them.", "values": {"electron_frohlich_coupling": 2.76, "electron_polaron_binding_meV": 56, "electron_polaron_mass_m_e": 1.3, "hole_frohlich_coupling": 5.55, "hole_polaron_binding_meV": null, "hole_polaron_mass_m_e": null, "mean_longitudinal_polar_phonon_meV": 20}, "structure": {"cell": {"a": 7.133, "b": 12.35, "c": 6.825, "beta": 110.19}, "sites": [["Bi", "4g", 0, 0.1664, 0], ["Br", "4i", 0.2428, 0, 0.2622], ["Br", "8j", 0.2463, 0.1697, 0.7439]], "relaxed_in": "r²SCAN+rVV10", "starting_structure": "a calculated one from the Materials Project"}, "ground_state": {"method": "r²SCAN+rVV10", "program": "dft", "energy_above_hull_meV_per_atom": 0, "magnetic_order": "none"}, "notes_on_the_results": {"notes": ["ε∞ is 4.55 and ε₀ is 11.6, and 1/ε∞ − 1/ε₀, as a mean over directions, is 0.126. The longitudinal polar modes that screen most lie between 16 and 23 meV.", "Electrons, at the zone-boundary point k = (0, 0, 0.5): the conductivity mass is 0.64, and α uses ⟨√m⟩² = 0.74. Summed over the polar modes, α is 2.76, and with a mean phonon of 20 meV the length √(ħ/2mω) is 16.2 Å. The polaron is bound by 56.1 meV, and its mass is 1.3. With the band's anisotropy, the coupling is taken to add to the polaron's mass as α = 3.39 would in a round band. By direction and band, the masses run from about 0.45 to 3.0 or more, so one mass stands for them only roughly.", "Holes, at the zone-boundary point k = (0, 0, 0.5): the conductivity mass is 2.3, and α uses ⟨√m⟩² = 2.7. Summed over the polar modes, α is 5.55, and with a mean phonon of 20 meV the length √(ħ/2mω) is 8.4 Å. The polaron is bound by 121 meV, and its mass is 22. With the band's anisotropy, the coupling is taken to add to the polaron's mass as α = 6.46 would in a round band. By direction and band, the masses run from about 1.1 to 5.2 or more, so one mass stands for them only roughly. The polaron's binding and mass count as no value, since so strongly coupled a carrier may well trap itself and hop, which a large polaron's model doesn't describe. Another valley at the zone-boundary point k = (0, 1, 0), 0.06 eV further from the gap, is left out."]}, "run_times": {"this_property": ["r²SCAN+rVV10 finite-difference Γ-point phonons with their ground state (8 atoms, 36 k-points): 29 s on 16 vCPUs (Intel Xeon).", "r²SCAN DFPT permittivity and Born charges with their ground state (8 atoms, 36 k-points, further k-points of its own for the field's response): 13 s on 16 vCPUs (AMD EPYC).", "r²SCAN+rVV10 single point with band energies (8 atoms, 36 k-points, bands at 105 k-points): 14 s on 16 vCPUs (Intel Xeon).", "r²SCAN+rVV10 single point with band energies, 3 runs (8 atoms, 36 k-points, bands at 5 k-points): 6 to 13 s each on 4 vCPUs (Intel Xeon), summing to 28 s.", "Together these used 17 vCPU-minutes."]}}